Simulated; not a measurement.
{"formula": "BaMg2Au4Al", "space_group": "R-3m", "property": "relaxed structure and formation energy", "method": {"name": "r²SCAN", "program": "dft", "known_error": "On alloys and other crystals with few anions or none in our tests, it missed measured formation enthalpies by 0.05 eV per atom and volumes by 1.5% on average. Its competing phases and elements may have used any of our builds. Put on one zero, their energies agreed within 0.13 meV per atom in nine of ten, but about one magnetic run in fifty ended in another state."}, "notes": ["A learned potential took the relaxation's first steps, and DFT finished it. No distortion of lower symmetry was looked for, except any that an order of spins or orbitals brings, so the crystal may be unstable against one.", "The values with spin–orbit coupling rest on a further run, with no atom moved. All the others leave it out.", "The hull is built from a list of measured and predicted phases of these elements, in the same method. Most of those were relaxed by a learned potential and then loosely by DFT, which in a few left the potential's cell as it was.", "In our tests the cohesive energies of 22 transition metals missed by 0.4 eV per atom on average, and a compound carries its elements' errors in proportion.", "The states at the Fermi level are averaged over about 0.1 eV.", "A label such as Au1 counts that element's sites, in the structure's order.", "The formation energy is relative to bcc Ba, hcp Mg, fcc Au and fcc Al.", "Our list of phases has no other structure of this formula, so none was compared."], "structure": {"cell": {"a": 4.527, "c": 29.535}, "sites": [["Ba", "3a", 0, 0, 0], ["Mg", "6c", 0, 0, 0.2333], ["Au", "6c", 0, 0, 0.1382], ["Au", "6c", 0, 0, 0.4091], ["Al", "3b", 0, 0, 0.5]], "relaxed_in": "r²SCAN", "before_relaxation": {"source": "a calculated one from the Alexandria database", "space_group": "R-3m", "cell": {"a": 4.575, "c": 29.689}, "sites": [["Ba", "3a", 0, 0, 0], ["Mg", "6c", 0, 0, 0.2331], ["Au", "6c", 0, 0, 0.138], ["Au", "6c", 0, 0, 0.4085], ["Al", "3b", 0, 0, 0.5]]}}, "values": {"formation_energy_eV_per_atom": -0.588, "energy_above_hull_meV_per_atom": 90, "cohesive_energy_eV_per_atom": 3.43, "band_gap_eV": 0.0, "states_at_fermi_level_per_eV_per_atom": 0.39, "unenhanced_sommerfeld_coefficient_mJ_per_K2_per_mol_of_atoms": 0.92, "density_g_per_cm3": 9.51, "volume_Å3_per_atom": 21.84, "magnetic_order": "none", "formation_energy_with_spin_orbit_eV_per_atom": -0.598, "band_gap_with_spin_orbit_eV": 0.0, "states_at_fermi_level_with_spin_orbit_per_eV_per_atom": 0.41, "dimensions_of_bonding": 3, "is_polar": false, "nearest_neighbours_Å": {"Au–Al": 2.68, "Mg–Au": 2.71, "Ba–Au": 3.44}, "neighbours": {"Ba": "6 Au at 3.44 Å and 6 Mg at 3.94 Å", "Mg": "7 Au (3 at 2.71, 1 at 2.81 and 3 at 2.85 Å), 3 Al at 3.27 Å and 3 Ba at 3.94 Å", "Au1": "3 Al at 2.75 Å, 4 Mg (1 at 2.81 and 3 at 2.85 Å) and 6 Au (3 at 3.11 and 3 at 3.20 Å)", "Au2": "1 Al at 2.68 Å, 3 Mg at 2.71 Å, 3 Au at 3.20 Å and 3 Ba at 3.44 Å", "Al": "8 Au (2 at 2.68 and 6 at 2.75 Å) [cube]"}, "lowest_mixture_of_other_formulas": [{"formula": "MgAu", "space_group": "Pm-3m", "share_of_atoms": 0.375, "formation_energy_eV_per_atom": -0.61, "structure_is_from": "the Materials Project"}, {"formula": "BaAu3Al2", "space_group": "Pnma", "share_of_atoms": 0.375, "formation_energy_eV_per_atom": -0.714, "structure_is_by_analogy": true}, {"formula": "BaMgAu2", "space_group": "Pnma", "share_of_atoms": 0.25, "formation_energy_eV_per_atom": -0.728, "structure_is_by_analogy": true}], "energy_above_that_mixture_meV_per_atom": 90}, "notes_on_the_results": {"notes": ["No lower state came from starting with parallel spins."]}, "run_times": {"relaxation_and_ground_state": ["The learned potential PET-MAD, first guess at the structure, which DFT may not use (8 atoms): 9 s on 4 vCPUs (AMD EPYC).", "r²SCAN single point, 5 runs (8 atoms): from 11 s (50 k-points, spin-polarised) to 22 s (242 k-points, spin-polarised, light settings) on 4 vCPUs (Intel Xeon), summing to 77 s.", "r²SCAN relaxation (8 atoms, 256 k-points, 5 steps): 8 s on 16 vCPUs (AMD EPYC).", "r²SCAN single point with band energies (8 atoms, 338 k-points, bands at 156 k-points): 11 s on 16 vCPUs (AMD EPYC).", "r²SCAN single point with density of states (8 atoms, 121 k-points, 968-point k-mesh for the density of states): 15 s on 4 vCPUs (Intel Xeon).", "r²SCAN+SOC single point with density of states (8 atoms, 121 k-points, 968-point k-mesh for the density of states): 13 s on 16 vCPUs (AMD EPYC).", "Together these used 15 vCPU-minutes."]}}